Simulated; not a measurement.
{"fragment": "MoOCl4", "formula": "MoOCl4", "covered_by": "CH3*, 8 in the cell, or 5.9 a nm²", "face": "Mo₃Si(110)", "about": "Part of a network of reactions for the thermal atomic layer deposition of Mo3Si on itself. The slab was cut from the crystal at rev-vdW-DF2's lattice (a = 4.891 Å), and is 6.7 Å thick, with its lowest 44% of atoms held and Si outermost. In rev-vdW-DF2 it had the lowest surface energy of 15 endings of 5 low-index faces that aren't polar, each in its smallest cell, at chemical potentials midway between those of the film's equilibria with its two neighbouring solids. In rev-vdW-DF2's tests of this slab with Cl, CO and an adatom, a finer k-mesh than the energies' moved an energy of adsorption by up to 0.008 eV (0.5%), a wider cell (where the site was the same) by 0.005 eV (0.3%), and more held layers by 0.05 eV (3.1%), where the percentages are of those energies' mean size.", "method": "Plane-wave PAW DFT in our DFT code. rev-vdW-DF2 made the structures and vibrations, from starts that learned potentials proposed, and r²SCAN+rVV10, optB88-vdW and RPBE are single points on those structures. optB88-vdW is close kin to rev-vdW-DF2, so their agreement shows little. RPBE has no dispersion, so it binds large fragments too weakly, to the slab and to each other. A star marks what is adsorbed. Energies are electronic, with no zero-point energy unless they say so. PET-MAD ran with D3 dispersion. The slab is Mo48Si24, with its lowest 32 atoms held, in a cell of 1.35 nm² by 27.5 Å, with a dipole correction. Its k-mesh is 2×2 shifted for structures and 3×3 shifted for energies, which are extrapolated from a Gaussian smearing of 0.2 eV. Each energy had a search for lower electronic states. rev-vdW-DF2's also tested for a magnet, and the other methods have spin only where it found one. In a bond or a structure the slab's atoms are marked (s) and the layer's (l), and z is from the slab's highest atom under the layer alone. Atoms count as bonded within 1.22 times the sum of their covalent radii plus 0.1 Å, and hollows of different stacking aren't told apart. Wavenumbers are with the slab held still, so by the reduced mass the stretch of a bond to one of its atoms is too low, by up to about half where that atom is much the lighter. The layer is held still too, so the stretch of a heavy atom's bond to one of its light atoms can be several times too low. The layer's copies are spectators, and whatever the equation names is added to them. Every structure has that same count, which stay whole on the slab but are arranged anew, and its energy is taken against the layer alone, as its own search arranged it, which needn't be the lowest way. What is added can squeeze the spectators into the rest of a small cell, which can cost more than on a wide face at this coverage. Only a metal atom that is added, bare or in a complex, may bond to spectators, and not if one of its ligands is their like. Any other bond to one counts as another species, and so as another step. Whether such a layer would form, or last at a process's temperature, isn't tested here.", "the_layer_alone_in_rev-vdW-DF2": {"copies_by_their_bonds": {"C to 1 Si": 8}}, "known_errors": ["Against 9 binding energies of H, O and small molecules on Ru, Rh and Ir, derived from measurements, the mean absolute error was 0.33 eV (29% of the mean size) in rev-vdW-DF2, 0.49 (43%) in r²SCAN+rVV10, 0.33 (29%) in optB88-vdW and 0.29 (25%) in RPBE. In rev-vdW-DF2, all of them were too strong. RPBE's error is mostly that of NH₃ and two alkanes, which it binds too weakly or not at all. In rev-vdW-DF2, 7 differences between them of over 0.2 eV (0.61 on average) were 25% off, and 100% had the right sign. So rev-vdW-DF2 missed our pass mark (0.2 eV and 25%, with differences under 50% off and 85% right in sign). Trends between faces are barely tested. No measured case had a halogen, a precursor or a large ligand, or was on Mo or a compound.", "In all 26 whole reactions that were checked against tabulated enthalpies (of metal halides, carbonyls and RuO₄), all four methods put the way from the gaseous precursor to the film too far uphill, by a mean 1.6 to 1.9 eV a molecule (47% to 57% of the mean size). Their spread doesn't show this error, and how it's shared among the steps is unknown.", "That check is of clean faces. Among spectators only two values were checked, water's binding among O on Ru and CO's barrier to burning among O on Rh (with 0.44 of a layer, against the measured 0.5), and the mean absolute error was 0.18 eV (20% of the mean size) in rev-vdW-DF2, 0.33 (37%) in r²SCAN+rVV10, 0.18 (21%) in optB88-vdW and 0.27 (30%) in RPBE. These are too few for a pass.", "A lower arrangement may exist. A fragment that is no step's reactant has seldom had such a start.", "Of 161 random states and tops on covered faces, a search twice as long from another seed found one lower by over 0.1 eV for 29 (18%), by 1.12 eV at most, and only a higher one for 25. It found one for 1 of the 2 that had none.", "In 14 random cases with no spin in the narrower cells, VASP's r²SCAN+rVV10 gave the saddles' heights over their two ends within 0.008 eV of this program's on average (1.0% of their mean size), and 0.04 eV at worst."], "search": "The learned potential PET-MAD relaxed 56 starts, and then 32 changes to the lowest. The starts brought the free molecule down onto the layer or into a hole in it, or took its poses from the clean face, so a lower form may lie behind a barrier. Some were set aside, as it broke up (1 start). Another learned potential relaxed the lowest again. DFT relaxed 6 of the proposed structures. The given state is from one that was taken from the path of a step.", "reaction": "MoOCl4(g) → MoOCl4*", "its_energy_eV": {"clean": {"rev-vdW-DF2": -3.48, "r²SCAN+rVV10": -3.67, "optB88-vdW": -3.5, "RPBE": -1.64}}, "entrance": "PET-MAD pressed the molecule through the layer onto the slab and lifted it off in several ways, and DFT relaxed only the highest point of the lowest one or two, with the height of its centre held and springs that keep its bonds from stretching far, which can raise it. A point whose layer then moved by over 0.8 Å is passed over, so the easiest way in may be lower. It lay 5.1 Å from the slab, and at -0.78 eV against the free molecule in rev-vdW-DF2. So no clear barrier over the gas was seen, but the potential may hide one further in. The layer moved by up to 0.6 Å in that relaxation, so a point further in may lie higher.", "in_rev-vdW-DF2": {"bonded": "Mo to 3 Mo and 1 Si; Cl to 1 Si; Cl to 1 Mo (×2); O to 1 Mo", "bonded_on_the_clean_face": "Mo to 2 Mo and 1 Si; Cl to 1 Mo (×2); Cl to 1 Si; O to 1 Mo and 1 Si", "bonds_to_the_slab_Å": {"Mo1–Si(s)": [2.4], "Mo1–Mo(s)": [2.88, 3.25, 3.25], "Cl2–Si(s)": [2.39], "Cl3–Mo(s)": [2.42], "Cl4–Mo(s)": [2.42], "O6–Mo(s)": [1.94]}, "own_bonds_Å": {"Mo1–Cl2": 2.54, "Mo1–Cl3": 2.4, "Mo1–Cl4": 2.4, "Mo1–Cl5": 2.39, "Mo1–O6": 1.85}, "bader_charge_e": -1.67, "bader_charges_e": {"Mo1": 1.42, "Cl2": -0.6, "Cl3": -0.51, "Cl4": -0.51, "Cl5": -0.53, "O6": -0.94}, "work_function_eV": {"the_layer_alone": 4.34, "with_it": 5.14}, "wavenumbers_cm-1": "72 74 109 112 128 146 172 178 186 253 255 261 279 297 316 337 495 651", "to_the_nearest_spectators_Å": ["Cl2–H(l) 2.26", "O6–H(l) 2.29", "Cl2–H(l) 2.70"], "structure_Å": "Mo1 0.00 0.00 1.60; Cl2 -1.42 -2.00 2.25; Cl3 -2.11 1.12 1.82; Cl4 1.76 -1.62 1.82; Cl5 0.27 0.38 3.94; O6 1.04 1.47 1.22; Mo(s) -2.22 0.91 -0.59; Mo(s) 1.60 -1.79 -0.59; Mo(s) 0.98 1.39 -0.72; Si(s) -1.01 -1.43 -0.04; H(l) -2.68 -3.82 1.80; H(l) 2.33 3.29 1.80; H(l) 0.14 -4.19 2.08"}, "run_times": ["a search for a fragment's layers with the learned potential PET-MAD (168 atoms): 8,028 s on 16 vCPUs (AMD EPYC).", "anneals by molecular dynamics, and relaxations with a learned potential, and not DFT (104 atoms): 115 s on one shared H100.", "relaxations with a learned potential, and not DFT, 2 runs (104 to 110 atoms): 2 s each on one shared H100.", "rev-vdW-DF2 relaxation of a slab in our DFT code, 11 runs (104 to 110 atoms): 123 to 831 s each on 16 vCPUs (AMD EPYC, Intel Xeon).", "rev-vdW-DF2 single point on a slab in our DFT code, with a search for lower electronic states, 4 runs (104 to 110 atoms): 27 to 501 s each on 16 vCPUs (AMD EPYC, Intel Xeon).", "a search for a fragment's poses with the learned potential PET-MAD (78 atoms): 909 s on 16 vCPUs (AMD EPYC).", "a search for a fragment's poses among spectators with the learned potential PET-MAD (110 atoms): 1,309 s on 16 vCPUs (Intel Xeon).", "r²SCAN+rVV10 single point on a slab in our DFT code, with a search for lower electronic states, 2 runs (104 to 110 atoms): 175 to 491 s each on 16 vCPUs (AMD EPYC, Intel Xeon).", "optB88-vdW single point on a slab in our DFT code, with a search for lower electronic states, 2 runs (104 to 110 atoms): 75 to 91 s each on 16 vCPUs (AMD EPYC).", "RPBE single point on a slab in our DFT code, with a search for lower electronic states, 2 runs (104 to 110 atoms): 58 to 114 s each on 16 vCPUs (AMD EPYC, Intel Xeon).", "rev-vdW-DF2 force constants of an adsorbate by finite differences in our DFT code (110 atoms): 956 s on 16 vCPUs (Intel Xeon).", "rev-vdW-DF2 relaxation with a molecule's height held in our DFT code, with the learned potential PET-MAD choosing the steps, 2 runs (110 atoms): 334 to 392 s each on 16 vCPUs (AMD EPYC).", "rev-vdW-DF2 single point on a slab in our DFT code, with a search for lower electronic states (110 atoms): 360 s on 32 vCPUs (AMD EPYC).", "r²SCAN+rVV10 single point on a slab in our DFT code, with a search for lower electronic states (110 atoms): 395 s on 32 vCPUs (AMD EPYC).", "optB88-vdW single point on a slab in our DFT code, with a search for lower electronic states (110 atoms): 638 s on 32 vCPUs (Intel Xeon).", "RPBE single point on a slab in our DFT code, with a search for lower electronic states (110 atoms): 145 s on 32 vCPUs (AMD EPYC)."]}